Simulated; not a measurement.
{"formula": "Y6GeS4", "space_group": "Cmcm", "property": "band gap", "method": {"name": "HSE06, without phonons or spin–orbit coupling", "program": "dft", "known_error": "In our tests HSE06 closed several narrow gaps, of up to 0.3 eV, and an optical one of 0.75 eV. A zero can also be false where the real crystal has a lower symmetry."}, "notes": ["The calculation keeps the crystal's symmetry, so it could miss a gap that needs orbitals or charges to order, or atoms to pair."], "structure": {"cell": {"a": 3.957, "b": 12.801, "c": 19.808}, "sites": [["Y", "4a", 0, 0, 0], ["Y", "4c", 0, 0.1698, 0.25], ["Y", "8f", 0, 0.2723, 0.5854], ["Y", "8f", 0, 0.4513, 0.165], ["Ge", "4c", 0, 0.8345, 0.25], ["S", "8f", 0, 0.0905, 0.124], ["S", "8f", 0, 0.3621, 0.0402]], "relaxed_in": "r²SCAN", "starting_structure": "a calculated one from the Alexandria database"}, "values": {"band_gap_eV": 0.0}, "ground_state": {"method": "r²SCAN", "program": "dft", "energy_above_hull_meV_per_atom": 24, "band_gap_eV": 0.0, "magnetic_order": "none"}, "run_times": {"this_property": ["HSE06 single point with band energies (22 atoms, 40 k-points, bands at 10 k-points): 40 s on 32 vCPUs (AMD EPYC)."]}}